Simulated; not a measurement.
{"formula": "RbCu2TaTe4", "space_group": "Ama2", "property": "relaxed structure and formation energy", "method": {"name": "r²SCAN+rVV10", "program": "dft", "known_error": "On compounds with a large volume per atom in our tests, it missed measured formation enthalpies by 0.06 eV per atom and volumes by 1.7% on average. Its competing phases and elements may have used any of our builds. Put on one zero, their energies agreed within 0.13 meV per atom in nine of ten, but about one magnetic run in fifty ended in another state."}, "notes": ["A learned potential took the relaxation's first steps, and DFT finished it. No distortion of lower symmetry was looked for, except any that an order of spins or orbitals brings, so the crystal may be unstable against one.", "The values with spin–orbit coupling rest on a further run, with no atom moved. All the others leave it out.", "The hull is built from a list of measured and predicted phases of these elements, in the same method. Most of those were relaxed by a learned potential and then loosely by DFT, which in a few left the potential's cell as it was.", "In our tests the cohesive energies of 22 transition metals missed by 0.4 eV per atom on average, and a compound carries its elements' errors in proportion.", "A label such as Cu1 counts that element's sites, in the structure's order.", "The formation energy is relative to bcc Rb, fcc Cu, bcc Ta and trigonal Te.", "r²SCAN+rVV10 puts Cu's and Ag's filled d levels too high, so such a compound's gap is typically 0.6 to 1.1 eV too narrow, and can close."], "structure": {"cell": {"a": 8.153, "b": 20.351, "c": 5.95}, "sites": [["Rb", "4b", 0.25, 0.186, 0], ["Cu", "4a", 0, 0, 0.2538], ["Cu", "4b", 0.25, 0.396, 0.2438], ["Ta", "4b", 0.25, 0.3957, 0.7435], ["Te", "4b", 0.25, 0.2907, 0.491], ["Te", "4b", 0.25, 0.5018, 0.4845], ["Te", "8c", 0.0123, 0.1052, 0.4985]], "relaxed_in": "r²SCAN+rVV10", "before_relaxation": {"source": "a calculated one from the Materials Project", "space_group": "Ama2", "cell": {"a": 8.44, "b": 20.921, "c": 6.104}, "sites": [["Rb", "4b", 0.25, 0.1865, 0], ["Cu", "4a", 0, 0, 0.2538], ["Cu", "4b", 0.25, 0.3949, 0.2423], ["Ta", "4b", 0.25, 0.3956, 0.7428], ["Te", "4b", 0.25, 0.2919, 0.4953], ["Te", "4b", 0.25, 0.4994, 0.4896], ["Te", "8c", 0.0069, 0.1056, 0.4919]]}}, "values": {"formation_energy_eV_per_atom": -0.527, "energy_above_hull_meV_per_atom": 0, "cohesive_energy_eV_per_atom": 3.96, "band_gap_eV": 1.35, "gap_is_direct": false, "least_direct_gap_eV": 1.37, "density_g_per_cm3": 6.08, "volume_Å3_per_atom": 30.85, "magnetic_order": "none", "formation_energy_with_spin_orbit_eV_per_atom": -0.523, "band_gap_with_spin_orbit_eV": 1.29, "least_direct_gap_with_spin_orbit_eV": 1.34, "dimensions_of_bonding": 3, "is_polar": true, "nearest_neighbours_Å": {"Cu–Te": 2.58, "Ta–Te": 2.61, "Rb–Te": 3.61}, "neighbours": {"Rb": "9 Te at 3.61 to 4.10 Å [2 more Te at 4.76 Å]", "Cu1 and Cu2": "4 Te at 2.58 to 2.60 Å and 2 Ta at 2.94 to 2.98 Å [CuTe₄ tetrahedron, angles 104 to 113°]", "Ta": "4 Te (1 at 2.61, 2 at 2.62 and 1 at 2.65 Å) and 4 Cu (2 at 2.94, 1 at 2.97 and 1 at 2.98 Å) [TaTe₄ tetrahedron]", "Te1": "1 Cu at 2.60 Å, 1 Ta at 2.61 Å (Cu–Te–Ta 70°) and 4 Rb (1 at 3.61, 1 at 3.70 and 2 at 4.10 Å)", "Te2": "3 Cu (1 at 2.58 and 2 at 2.59 Å), 1 Ta at 2.65 Å and 1 Rb at 3.75 Å", "Te3": "2 Cu at 2.59 Å, 1 Ta at 2.62 Å and 2 Rb at 3.91 and 3.92 Å"}, "lowest_mixture_of_other_formulas": [{"formula": "Cu3TaTe4", "space_group": "P-43m", "share_of_atoms": 0.667, "formation_energy_eV_per_atom": -0.295, "structure_is_from": "the Materials Project"}, {"formula": "Rb3TaTe4", "space_group": "Pnma", "share_of_atoms": 0.333, "formation_energy_eV_per_atom": -0.977, "structure_is_by_analogy": true}], "energy_above_that_mixture_meV_per_atom": -5}, "notes_on_the_results": {"notes": ["Through its 4 Te, Cu1 shares edges with 2 Ta, and corners with 6 Cu (Cu–Te–Cu 104 to 109°). Through its 4 Te, Cu2 shares edges with 2 Ta, and corners with 4 Cu (Cu–Te–Cu 106 to 109°). Through its 4 Te, Ta shares edges with 4 Cu. That count leaves out Rb.", "Another structure of this formula, one from the Materials Project in space group Pna2_1, is level with the crystal, and has nearly the same volume.", "The relaxed crystal is itself among the listed phases, one from the Materials Project, and the Materials Project or the COD lists a sample in its space group.", "No moments survive from a start with parallel spins.", "The band gap is indirect, from the zone-boundary point k = (0, 0.5, 0.5) to the zone-boundary point k = (0, 1, 0). The least direct gap lies at the zone-boundary point k = (0, 1, 0). Here k is in the reciprocal axes of the conventional cell."]}, "run_times": {"relaxation_and_ground_state": ["r²SCAN+rVV10 single point, 3 runs (16 atoms): from 12 s (20 k-points) to 90 s (24 k-points, spin-polarised) on 4 vCPUs, summing to 2.4 min.", "r²SCAN+rVV10 relaxation (16 atoms, 24 k-points, 6 steps): 27 s on 4 vCPUs (AMD EPYC 9R45).", "r²SCAN+rVV10 single point with band energies (16 atoms, 24 k-points, bands at 64 k-points): 21 s on 16 vCPUs (AMD EPYC).", "r²SCAN+rVV10 single point with band energies (16 atoms, 24 k-points, bands at 47 k-points): 1.7 min on 4 vCPUs (Intel Xeon 6975P-C).", "r²SCAN+rVV10+SOC single point with band energies (16 atoms, 20 k-points, bands at 11 k-points): 26 s on 16 vCPUs (AMD EPYC).", "Together these used 31 vCPU-minutes."]}}